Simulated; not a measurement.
{"formula": "NiO2", "space_group": "R-3m", "property": "Bader charges", "method": {"name": "r²SCAN+U+rVV10 (U = 2.4 eV on Ni), with Bader's analysis of the density", "program": "our DFT code", "known_error": "In our tests on over 100 crystals, our DFT code's and VASP's mean charges of an element differed by 0.01 e in the median, and by about 0.3 e at most, in perchlorates, where our DFT code's match a calculation with all the electrons."}, "notes": ["A Bader charge is not an oxidation state: in a salt it's usually smaller, and in an alloy it also counts how the atoms share the space.", "Our own script averages the atoms' charges, and gives any maximum of the density on a bond between two like atoms of a non-metal or metalloid to those atoms.", "The remaining notes are on the crystal's structure and ground state.", "In a compound of low-spin Fe, Co or Ni without moments, the gap in r²SCAN+U+rVV10 can be too wide as well as too narrow."], "structure": {"cell": {"a": 2.769, "c": 13.164}, "sites": [["Ni", "3a", 0, 0, 0], ["O", "6c", 0, 0, 0.2616]], "relaxed_in": "r²SCAN+U+rVV10 (U = 2.4 eV on Ni)", "starting_structure": "a calculated one from the Alexandria database"}, "values": {"mean_charges_e": {"Ni": 1.54, "O": -0.77}, "mean_basin_volumes_Å3": {"Ni": 6.6, "O": 11.2}}, "ground_state": {"method": "r²SCAN+U+rVV10", "program": "our DFT code", "energy_above_hull_meV_per_atom": 156, "magnetic_order": "none"}, "run_times": {"this_property": ["Our DFT code, r²SCAN+U+rVV10 single point with Bader charges (3 atoms, 1,323 k-points): 6 s on 4 vCPUs (AMD EPYC)."]}}